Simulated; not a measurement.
{"series": "A film of tetragonal (P4mm) BaTiO₃ (001), 17 cation planes thick, at the polar bulk's lattice, between V(001) electrodes", "what_changes": "the film's endings", "about": "These values are gathered from the members' own records, and the series may have further members that aren't given here. A pair of members is compared in the methods that have both. The methods disagree on it if two put it in opposite orders, each by more than any stated margin, and it's otherwise too close to tell if one is within that margin. Signs are counted likewise. A percentage is null where the mean size is within the margin. Agreement between methods doesn't show that they're right.", "quantities": [{"quantity": "the upward polarisation in the film's middle, as a share of the bulk's at the same strain, after relaxing from the upward state", "methods_and_checks": ["Each is a shorted, periodic stack at 0 K, relaxed in r²SCAN+rVV10 in VASP from one domain, with interfaces that the learned potential PET-MAD proposed. The other methods are single points on that structure. The electrodes are strained onto the film, by amounts and in cells that can differ between members. An alloy is one ordered arrangement. A stack with an electrode of pure Fe, Co or Ni has collinear spin, and any other has no spin, even if it's magnetic. The barriers' changes on switching also miss our mark. Eight are a mean of 0.7 eV (130%) from measured ones, which is worse than guessing no change. SrRuO₃'s screening length on BaTiO₃ is 2.1 and 3.4 times two measured ones. An electrode twice as thick moved two stacks' changes by 0.05 eV (14 and 10%). Faces of nearly the same energy can have very different barriers, and the search can miss a lower one. Between HfO₂, Hf₀.₅Zr₀.₅O₂ and ZrO₂ on one electrode, beyond the usual shift between those films, 30% of the barriers differed by over 0.25 eV (14% of their mean), and the worst by 2.5 eV, which can reverse the change on switching. So such a difference may come from the face that was found, and not from the film or electrode."], "members": [{"member": "ending in BaO", "note": "Polarised upwards: Its polar displacements reverse part of the way across, and point inwards on both sides, so its polarisation and field are only means over two opposed domains. It has doubts on a rough line-up. ", "r²SCAN+rVV10": -0.02}, {"member": "ending in TiO₂", "note": "It has doubts on the k-mesh and a barrier that electrons in the film probably pin. ", "r²SCAN+rVV10": 0.93}]}]}